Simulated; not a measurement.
{"formula": "LiThAlSi2", "space_group": "I-4m2", "property": "optical response and colour of a metal", "method": {"name": "r²SCAN", "program": "dft", "known_error": "In our tests on 21 metals, its reflectance near 633 nm missed the measured one by 4 percentage points in the median, but by 19 to 28 in copper, TiN and AuAl₂, and in an earlier test by 38 in VN."}, "notes": ["The spectrum is that of independent particles, without local fields or spin–orbit coupling. The free electrons' damping isn't calculated, but taken as 0.1 eV. The transitions between bands are smeared by 0.1 eV, and their lifetimes, which would smooth peaks and dips, are left out.", "A reflectance is a flat surface's at normal incidence, and the colour is that of its mirror reflection in daylight. They and ε are means over polarisations. The film is free-standing and has that mean ε, and the sunlight is AM1.5G. The sphere is far smaller than the wavelength, and a value for a range is a mean over photon energy. The dip is the lowest clear local minimum from 390 to 750 nm, and its place is only rough.", "The lowest plasmon is taken as the first energy at which ε₁ rises through zero with an ε₂ under 2, or under 5 if that zero is sharp. The strongest peak of energy loss can lie far higher. Over 8 eV ε₁ often grazes zero, so the plasmon can be many eV wide, and another zero could have counted. Its energy hasn't been tested against measurement."], "values": {"unscreened_plasma_energy_of_free_electrons_eV": 4.83, "least_unscreened_plasma_energy_over_polarisations_eV": 3.73, "polarisation_of_plasmon_and_onset": "along c", "lowest_plasmon_eV": 15.19, "interband_onset_eV": null, "reflectance_percent": {"450 nm": 50, "550 nm": 57, "633 nm": 66, "650 nm": 66}, "permittivity_at_633_nm": {"ε1": -8.9, "ε2": 23}, "dip_in_reflectance": {"wavelength_nm": 430, "reflectance_percent": 49}, "interband_ε2": {"0.5 eV": 55, "0.75 eV": 44, "1 eV": 38, "1.25 eV": 32, "1.5 eV": 27, "2 eV": 20, "3 eV": 16, "5 eV": 8.4}, "plasmonic_quality_−ε1/ε2_at_633_nm": 0.39, "colour_CIELAB": {"L*": 81, "a*": 4, "b*": 7, "C*": 9}, "sunlight_absorbed_by_an_opaque_piece_percent": 39, "daylight_through_a_10_nm_film_percent": 27, "width_of_hyperbolic_range_eV": 0.0, "absorption_of_a_small_sphere_in_water_um2_per_um3": {"400 to 700 nm": 14, "700 to 1350 nm": 3.6}, "mean_interband_ε2_from_800_to_2500_nm": 38}, "structure": {"cell": {"a": 4.083, "c": 11.083}, "sites": [["Li", "2a", 0, 0, 0], ["Th", "2c", 0, 0.5, 0.25], ["Al", "2b", 0, 0, 0.5], ["Si", "4f", 0, 0.5, 0.6401]], "relaxed_in": "r²SCAN", "starting_structure": "a calculated one from the Alexandria database"}, "ground_state": {"method": "r²SCAN", "program": "dft", "energy_above_hull_meV_per_atom": 0, "magnetic_order": "none"}, "notes_on_the_results": {"notes": ["The free electrons' plasma energy is 4.83 eV (3.7 across c and 6.5 along c). The plasmon is given for light polarised along c, where the crystal conducts best. With the transitions between bands, the lowest plasmon lies at 15.19 eV, where that polarisation's ε₁ rises through zero and ε₂, with the free electrons' part, is 0.17.", "Up to 8 eV, the mean ε₂ of the transitions between bands has a local peak of 18 at 3.2 eV. For light polarised along c, the ε₂ of the transitions between bands is already over 1 at 0.3 eV, the lowest energy that is looked at, so no onset is given. A clear window, in which it stays under 1 just above the plasmon, is looked for only where the plasmon lies under 5 eV.", "At 633 nm, by axis, ε is −3.4 + 26i across c and −20 + 16i along c. Depending on the polarisation, it reflects 60% across c and 77% along c, a contrast of 17 points.", "The absorption of a small sphere of it in water has no strong, clear peak between 0.5 and 5 eV, but rises to 63 μm² per μm³ by 5 eV. The sphere's plasmon needs ε₁ near −3.5 and a small ε₂.", "From 2.24 eV to 3.31 eV, ε₁ is negative for one polarisation and positive for another, and that is the widest of several such stretches. But to count as hyperbolic it has to be larger in size than ε₂ in both, and no such range is 0.05 eV wide. Within that stretch it comes nearest at 2.92 eV, where ε is 5.2 + 17i across c and −4.8 + 12i along c."]}, "run_times": {"this_property": ["r²SCAN single point with independent-particle optics (5 atoms, 800 k-points, 400-point k-mesh for the optics, 55 bands, k·p interpolation between the k-points): 20 s on 4 vCPUs (AMD EPYC)."]}}